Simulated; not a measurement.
{"formula": "TiMnGa2", "space_group": "P4/mmm", "property": "orbital make-up of the electronic states", "method": {"name": "r²SCAN, with Löwdin's projections of the states", "program": "our DFT code", "known_error": "In our tests on 61 crystals, our DFT code and VASP agreed within 0.05 eV on a centre and 1 point on a share nine times in ten, but another choice of orbitals often changes a share by 10 to 60% of itself, and typically moves a centre by 0.1 eV, or by 0.3 for an early metal's d and 0.7 for a metal's p."}, "notes": ["Our DFT code projects the states on free atoms' orbitals, made orthogonal by Löwdin's method, and our own script averages over energy, so counts and shares are approximate.", "A shell's centre is the mean energy of the middle 80% of its filled states, over all its element's atoms, and its marks are the means around their 10% and 90% points. Its count includes its share of the bonds, so a formally empty shell has one too.", "Energies are from the Fermi level, and states are counted down to −12 eV, or −17 for Ti 3d, Ga 4s and Ga 4p. A shell may have gaps between its marks, so its centre is a mean and needn't be a level. Weight in a distant band can pull a mark far out, and the centre too.", "Densities of states are of both spins, and are converged to about 5%, except beside narrow peaks and in dips. Those at the Fermi level are averaged over about 0.1 eV, so beside a steep edge they take in its tail.", "The rest of the states lies in shells that aren't named, such as most elements' outer s, or in no orbital, as between the atoms. Most metals' empty p shells aren't projected on, so their neighbours' counts and shares take in part of that weight.", "The remaining notes are on the crystal's structure and ground state.", "r²SCAN can give a metal moments that are too large, or that the real one lacks, and can choose the wrong order."], "structure": {"cell": {"a": 3.909, "c": 3.9}, "sites": [["Ti", "1a", 0, 0, 0], ["Mn", "1c", 0.5, 0.5, 0], ["Ga", "2e", 0, 0.5, 0.5]], "relaxed_in": "r²SCAN", "starting_structure": "a calculated one from the Alexandria database"}, "values": {"filled_shells": {"Ti 3d": {"electrons_per_atom": 3.0, "centre_eV": -1.71, "lower_mark_eV": -4.9, "upper_mark_eV": -0.3}, "Mn 3d": {"electrons_per_atom": 5.6, "centre_eV": -2.7, "lower_mark_eV": -4.2, "upper_mark_eV": -0.8}, "Ga 4s": {"electrons_per_atom": 1.1, "centre_eV": -7.01, "lower_mark_eV": -9.9, "upper_mark_eV": -2.7}, "Ga 4p": {"electrons_per_atom": 2.5, "centre_eV": -3.57, "lower_mark_eV": -8.0, "upper_mark_eV": -1.0}}, "states_at_the_fermi_level_per_eV_per_atom": 0.52, "mean_states_per_eV_per_atom_in_ranges_from_the_fermi_level": {"−1.5 to 0 eV": 0.63, "−0.3 to 0 eV": 0.53, "0 to 0.3 eV": 0.53, "0 to 1.5 eV": 0.55}, "shares_at_the_fermi_level_percent": {"Ti 3d": 42, "Mn 3d": 33, "Ga 4p": 17, "Ga 4s": 2, "the rest": 6}, "states_at_the_fermi_level_per_eV_per_atom_of_its_element": {"Ti 3d": 0.88, "Mn 3d": 0.69, "Ga 4s": 0.022, "Ga 4p": 0.18}}, "ground_state": {"method": "r²SCAN", "program": "our DFT code", "energy_above_hull_meV_per_atom": 0, "magnetic_order": "ferromagnetic"}, "notes_on_the_results": {"notes": ["Within 1.5 eV of the Fermi level the density of states, per eV and atom and averaged over about 0.1 eV, is highest (0.84) at the upper end of that range. Within 1.5 eV of the Fermi level it is lowest (0.46) at +0.65 eV."]}, "run_times": {"this_property": ["Our DFT code, r²SCAN single point with density of states (4 atoms, 9×9×9 k-mesh, 17×17×17 k-mesh for the density of states, spin-polarised): 43 s on 4 vCPUs (AMD EPYC)."]}}